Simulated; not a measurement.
{"material": "amorphous Al₂O₃ on Ga₂AsSb", "family": "amorphous insulators on silicon, germanium and other cubic channels", "design": {"channel": "Ga2AsSb", "host": "Al", "guest": null, "share": 0.2, "nitrogen": 0}, "what": "band alignment of amorphous Al₂O₃ and Ga₂AsSb(001), as the mean of 10 stacks", "method": "A stack is periodic, with two abrupt interfaces on Ga₂AsSb(001), and has no native oxide, interlayer or hydrogen. No fixed charge is added. Both of the channel's faces end in Ga. The insulator has just enough extra anions to take the electrons of the faces' cut bonds. The channel is an unstrained, ordered cell of eight atoms, and not a random alloy. The insulator was melted and quenched between the faces by the learned potential PET-MAD, with every mass set to 25 u, under restraints that keep the channel whole, its back bonds free of anions, the anions apart and the film unpolarised. Then r²SCAN relaxed it for up to about eight steps at one k-point, with the channel's inner planes held, and lined up the two sides by the potentials at their atoms. The insulator's edges are medians over 6 cells of the glass alone, which PET-MAD quenched and r²SCAN relaxed. They are from PBE0 with 1/ε∞ of exact exchange, in one snapshot of PET-MAD's zero-point and 300 K vibrations. The channel's edges are HSE06's at r²SCAN's lattice, with the valence edge raised as spin–orbit coupling raises r²SCAN's. The code is our DFT code, but for the channel's lattice and spin–orbit shift and the glass's ε∞, which are VASP's. VASP is version 6.6.1, in our patched build r9 for the channel, and our patched build r10 for the permittivity. Stacks and cells of the glass are tested by their structures, with limits of our own, and those that fail are left out of the means. A stack fails if no chain of bonds leads through its insulator, if it holds a molecule of N₂, or if it partly crystallised. A cell of the glass fails for either of the last two reasons, and also counts as partly crystallised if neighbouring cations' bond-order vectors q₆ overlap by over 0.5 on average. One with a bond between two anions is also run in r²SCAN on 2×2×2 k-points, and fails unless it has a gap of at least 0.5 eV there. Any that fail several tests are counted under only one. The method's own check against measurements was made without these tests. PET-MAD gives forces in two ways, as the gradient of its energy and by a quicker direct prediction, which needn't agree with it. The glass alone was quenched with the gradient. The stacks, and the glasses in the method's own check against measurements, were quenched with the direct forces. On average, the middles of the stacks' films are 95% as dense as the glass. The optical permittivity is from r²SCAN in VASP.", "check_against_measurements": {"summary": "This method failed its check, against internal photoemission from one group on 12 channels and photoemission from seven groups on silicon. Between channels, a change in the insulator's conduction edge over the channel's valence edge was 0.68 eV off (root mean square), where 0.5 was allowed and predicting no change gives 0.70. A change of insulator was 0.69 eV off for electrons, against 0.64, and 0.87 for holes, against 0.92. Without silica, both were about twice as far off as predicting no change. Against internal photoemission, the conduction edges of insulators other than silica lay 0.5 eV too low on silicon, on average, and 0.5 eV too high on germanium. Barriers for holes were 0.7 eV too high on average, and Al₂O₃'s and HfO₂'s on silicon 0.9 to 2.3 eV too high. Nine of the alloy channels weren't compared, SiGe among them. The channel's gap, which the barrier for electrons subtracts, is unchecked, as are the density, the permittivity and the bonds.", "properties": {}}, "caveats": ["The potential feels no long-range field, and it sets where the ions near the interface end up, and so the interface's dipole. Melting eight pairs again in r²SCAN moved their mean barriers by up to 0.7 eV, and the standard errors leave that out.", "A stack has a gap if r²SCAN gives it over 0.3 eV at its one k-point. The others are averaged in, and the mean is unsound if they are the majority.", "By our own rule, a cell is partly crystallised if its cations' strongest Bragg peak is over half a perfect crystal's. Glassy ones have 0.15 to 0.4 of it, and some lie between.", "The hybrid's gaps of these glasses can miss those of real films by about 2 eV either way. Silica's is 9.9 eV against a measured 8.9 (Afanas'ev and Stesmans, 2000)."], "percent_of_stacks_with_a_gap": 100.0, "channel_gap_ev": 0.405, "values": {"electron_barrier_ev": 2.562, "hole_barrier_ev": 4.05, "insulator_gap_ev": 7.017, "density_g_cm3": 3.015, "optical_permittivity": 2.713}, "standard_errors_of_sampling": {"electron_barrier_ev": 0.175, "hole_barrier_ev": 0.192, "insulator_gap_ev": 0.082, "density_g_cm3": 0.067, "optical_permittivity": 0.039}, "standard_deviation_between_stacks_ev": 0.553, "with_the_glass_edges_from": {"r2scan": {"electron_barrier_ev": 1.768, "hole_barrier_ev": 2.15}, "hse06": {"electron_barrier_ev": 1.979, "hole_barrier_ev": 3.007}, "dielectric_dependent_pbe0_at_rest": {"electron_barrier_ev": 2.709, "hole_barrier_ev": 4.241}}, "tests_of_the_structures": {"stacks": {"calculated": 10, "passed": 10}, "cells_of_the_glass": {"calculated": 6, "passed": 6}}, "definitions": "The barrier for holes is the channel's valence edge less the insulator's, and that for electrons is the insulator's conduction edge less the channel's. By our own rule, the glass's valence edge passes over one filled level for every 20 anions, which in oxides usually puts it 0.2 to 0.7 eV under the highest, and with nitrogen can put it further. Its conduction edge passes over up to as many empty levels that are spread over fewer than ten atoms.", "run_times": ["r²SCAN and HSE06 on the channel's crystal in our DFT code (8 atoms): 91 s on 16 vCPUs (AMD EPYC).", "melt and quench of the insulator on the channel with PET-MAD, 10 runs (270 atoms): 1,065 to 2,149 s each on 16 vCPUs (AMD EPYC, Intel Xeon).", "r²SCAN relaxation of the stack in our DFT code, 10 runs (270 atoms): 179 to 765 s each on 16 vCPUs (AMD EPYC, Intel Xeon).", "melt, quench and vibrations of the glass with PET-MAD, on its energy's gradient, 6 runs (125 atoms): 4,815 to 4,886 s each on 4 vCPUs (AMD EPYC).", "r²SCAN relaxation of the glass in our DFT code, 6 runs (125 atoms): 53 to 286 s each on 16 vCPUs (AMD EPYC).", "levels of the glass in our DFT code, once with HSE06 and twice with dielectric-dependent PBE0, 6 runs (125 atoms): 140 to 307 s each on 16 vCPUs (AMD EPYC, Intel Xeon)."]}